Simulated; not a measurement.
{"formula": "BiCuOS", "space_group": "C222_1", "property": "spin–orbit splittings at the band edges", "method": {"name": "r²SCAN with spin–orbit coupling", "program": "dft", "known_error": "In our tests on 11 semiconductors with no atom heavier than tellurium, r²SCAN's split-off energies were typically 5% under the measured ones (in Carrier and Wei, arXiv:cond-mat/0403409), while its gaps are usually too narrow, and its spin splittings have had only one test against measurement (Sakano et al., arXiv:1205.3005)."}, "notes": ["The bands, and so the gap, were made self-consistent with spin–orbit coupling, with no atom moved.", "Coordinates of k are in the reciprocal axes of the conventional cell.", "The remaining notes are on the crystal's structure and ground state.", "r²SCAN puts Cu's and Ag's filled d levels too high, so such a compound's gap is typically 0.6 to 1.1 eV too narrow, and can close.", "With spin–orbit coupling a gap in r²SCAN is usually too narrow, so it needn't be nearer the real one than the gap without."], "values": {"r²SCAN_gap_without_the_coupling_eV": 1.13, "r²SCAN_gap_with_the_coupling_eV": 0.88, "valence_top_at": "near k = (0.46, 0.04, 0.46)", "conduction_bottom_at": "near k = (0, 0.67, 0)", "valence_spin_splitting_meV": 8, "conduction_spin_splitting_meV": 5}, "measured": ["Measured on BiCuSO (tetragonal ZrCuSiAs type, P4/nmm): band gap 1.1 eV (powder, 300 K, UV-Vis diffuse reflectance).", "Measured on BiCuSO (P4/nmm): band gap 1.07 eV (approximate).", "Measured on BiCuSO (P4/nmm): optical gap 1.1 eV (powder, 298 K, approximate, optical absorption spectroscopy)."], "structure": {"cell": {"a": 5.57, "b": 19.814, "c": 5.564}, "sites": [["Bi", "8c", 0.2442, 0.1871, 0.4975], ["Cu", "4a", 0.2203, 0, 0], ["Cu", "4b", 0, 0.4225, 0.25], ["O", "4b", 0, 0.2505, 0.25], ["O", "4b", 0, 0.7499, 0.25], ["S", "8c", 0.2323, 0.1072, 0.0135]], "relaxed_in": "r²SCAN", "starting_structure": "a calculated one from the Open Quantum Materials Database"}, "ground_state": {"method": "r²SCAN", "program": "dft", "energy_above_hull_meV_per_atom": 86, "magnetic_order": "none"}, "notes_on_the_results": {"notes": ["Without the coupling, neither edge is a threefold level that lies clear of the other bands, so no split-off energy is given.", "Spins at the valence edge: the band's two branches lie 7.7 meV apart. The edge lies 0.160 Å⁻¹ from the zone-boundary point k = (0.5, 0.5, 0.5), where time reversal makes them meet, and 8.1 meV higher than the band there. That is more than the splitting, so the edge has been moved by something else, and no linear coefficient describes it. Close to that point the band's branches part by 2αk, with α of 0.32 eV Å along [0 0 1] and next to nothing across it, which doesn't count as the edge's.", "Spins at the conduction edge: the band's two branches lie 4.8 meV apart. The edge lies 0.106 Å⁻¹ from the zone-boundary point k = (0, 1, 0), where time reversal makes them meet, and 7.5 meV lower than the band there. That is more than the splitting, so the edge has been moved by something else, and no linear coefficient describes it.", "The remaining notes are on the crystal's structure and ground state.", "The crystal's relaxation began in space group P2_1 with 16 atoms in the primitive cell, and ended within 0.03 Å of the higher symmetry of space group C222_1.", "The crystal lies 86 meV per atom above another structure of this formula, one from OQMD in space group P4/nmm."]}, "run_times": {"this_property": ["r²SCAN+SOC single point with band energies (16 atoms, 36 k-points, with a search for the band edges over many further k-points): 84 s on 16 vCPUs (AMD EPYC)."]}}